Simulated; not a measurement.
{"formula": "VWMo", "space_group": "Amm2", "property": "orbital make-up of the electronic states", "method": {"name": "r²SCAN, with Löwdin's projections of the states", "program": "our DFT code", "known_error": "In our tests on 61 crystals, our DFT code and VASP agreed within 0.05 eV on a centre and 1 point on a share nine times in ten, but another choice of orbitals often changes a share by 10 to 60% of itself, and typically moves a centre by 0.1 eV, or by 0.3 for an early metal's d and 0.7 for a metal's p."}, "notes": ["Our DFT code projects the states on free atoms' orbitals, made orthogonal by Löwdin's method, and our own script averages over energy, so counts and shares are approximate.", "A shell's centre is the mean energy of the middle 80% of its filled states, over all its element's atoms, and its marks are the means around their 10% and 90% points. Its count includes its share of the bonds, so a formally empty shell has one too.", "Energies are from the Fermi level, and states are counted down to −17 eV. A shell may have gaps between its marks, so its centre is a mean and needn't be a level. Weight in a distant band can pull a mark far out, and the centre too.", "Densities of states are of both spins, and are converged to about 5%, except beside narrow peaks and in dips. Those at the Fermi level are averaged over about 0.1 eV, so beside a steep edge they take in its tail.", "The rest of the states lies in shells that aren't named, such as most elements' outer s, or in no orbital, as between the atoms. Most metals' empty p shells aren't projected on, so their neighbours' counts and shares take in part of that weight.", "These states are calculated without spin–orbit coupling, which would split W 5d."], "caution": "The crystal's structure or ground state is in some doubt; see the notes after the results.", "values": {"filled_shells": {"V 3d": {"electrons_per_atom": 3.9, "centre_eV": -1.62, "lower_mark_eV": -3.8, "upper_mark_eV": -0.4}, "W 5d": {"electrons_per_atom": 5.0, "centre_eV": -2.57, "lower_mark_eV": -4.4, "upper_mark_eV": -0.8}, "Mo 4d": {"electrons_per_atom": 5.3, "centre_eV": -2.54, "lower_mark_eV": -4.4, "upper_mark_eV": -0.8}}, "states_at_the_fermi_level_per_eV_per_atom": 0.42, "mean_states_per_eV_per_atom_in_ranges_from_the_fermi_level": {"−1.5 to 0 eV": 1.19, "−0.3 to 0 eV": 0.55, "0 to 0.3 eV": 0.4, "0 to 1.5 eV": 0.61}, "shares_at_the_fermi_level_percent": {"V 3d": 37, "Mo 4d": 21, "W 5d": 18, "the rest": 23}, "states_at_the_fermi_level_per_eV_per_atom_of_its_element": {"V 3d": 0.47, "W 5d": 0.23, "Mo 4d": 0.27}}, "structure": {"cell": {"a": 4.398, "b": 4.375, "c": 9.291}, "sites": [["V", "2a", 0, 0, 0], ["V", "2b", 0.5, 0, 0.1647], ["W", "2a", 0, 0, 0.3316], ["W", "2a", 0, 0, 0.6654], ["Mo", "2b", 0.5, 0, 0.499], ["Mo", "2b", 0.5, 0, 0.8341]], "relaxed_in": "r²SCAN", "starting_structure": "a calculated one from the Alexandria database"}, "ground_state": {"method": "r²SCAN", "program": "our DFT code", "energy_above_hull_meV_per_atom": 10, "magnetic_order": "none"}, "notes_on_the_results": {"notes": ["Within 1.5 eV of the Fermi level the density of states, per eV and atom and averaged over about 0.1 eV, is highest (1.62) at −1.05 eV. It stays above half of that from −2.83 to −0.33 eV, which reaches beyond those 1.5 eV. Within 1.5 eV of the Fermi level it is lowest (0.40) at +0.15 eV.", "The remaining notes are on the crystal's structure and ground state.", "Another structure of this formula, one from OQMD in space group I4mm, lies 10 meV per atom below the crystal."]}, "run_times": {"this_property": ["Our DFT code, r²SCAN single point with density of states (6 atoms, 648 k-points, 4,335-point k-mesh for the density of states): 69 s on 16 vCPUs (Intel Xeon)."]}}